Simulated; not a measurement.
{"formula": "C12H12Br3N2Sb", "space_group": "P-1", "property": "surface energy and band edges", "of": {"face": "(0 0 1)", "termination": "Br, with HBr at 0.40 Å beneath it as cut"}, "method": {"name": "r²SCAN+rVV10 on a slab, with HSE06 for the band edges that are marked so", "program": "dft", "known_error": "In our tests on ten faces, ionisation energies were on average 0.4 eV off in HSE06 and 0.8 in r²SCAN, and up to 1.1 and 1.7 too low (MgO), and seven faces' affinities 0.3 and 0.4 eV off on average, and up to 0.9 and 1.2; the surface energy is untested."}, "notes": ["Layers, chains or molecules can stay where the learned potential left them, with forces under the limit, so the outer atoms' moves are unsure.", "The cut breaks no bond between nearest neighbours.", "The slab is bare and stoichiometric. A learned potential (PET-OMat) chose its cut and starting positions, from which r²SCAN+rVV10 relaxed it, with its middle held. A reconstruction may have been missed.", "The values leave out spin–orbit coupling.", "The remaining notes are on the crystal's structure and ground state.", "The gap in r²SCAN+rVV10 is typically 20 to 30% too narrow, by our tests."], "caution": "Some of these results are doubtful; see the notes after them.", "structure": {"cell": {"a": 8.821, "b": 9.443, "c": 10.372, "alpha": 68.94, "beta": 70.04, "gamma": 79.62}, "sites": [["N", "2i", 0.1111, 0.1257, 0.2132], ["N", "2i", 0.2481, 0.243, 0.7341], ["H", "2i", 0.0328, 0.6894, 0.8691], ["H", "2i", 0.1014, 0.4294, 0.6594], ["H", "2i", 0.149, 0.5018, 0.1026], ["H", "2i", 0.2652, 0.9538, 0.2973], ["H", "2i", 0.2889, 0.6183, 0.6212], ["H", "2i", 0.2915, 0.491, 0.3693], ["H", "2i", 0.4062, 0.0694, 0.8105], ["H", "2i", 0.4134, 0.5498, 0.1039], ["H", "2i", 0.392, 0.7562, 0.2226], ["H", "2i", 0.4351, 0.3349, 0.3998], ["H", "2i", 0.4603, 0.1287, 0.2729], ["H", "2i", 0.4412, 0.6055, 0.8678], ["C", "2i", 0.0785, 0.2759, 0.1601], ["C", "2i", 0.18, 0.3809, 0.1444], ["C", "2i", 0.2148, 0.3932, 0.6847], ["C", "2i", 0.2463, 0.0758, 0.2515], ["C", "2i", 0.3213, 0.33, 0.1845], ["C", "2i", 0.3203, 0.4976, 0.663], ["C", "2i", 0.3536, 0.1737, 0.2382], ["C", "2i", 0.3865, 0.1919, 0.7673], ["C", "2i", 0.4149, 0.4475, 0.3253], ["C", "2i", 0.4342, 0.436, 0.1758], ["C", "2i", 0.4669, 0.4459, 0.693], ["C", "2i", 0.4977, 0.2891, 0.7485], ["Sb", "2i", 0.0655, 0.051, 0.7736], ["Br", "2i", 0.0252, 0.7514, 0.4424], ["Br", "2i", 0.203, 0.8176, 0.021], ["Br", "2i", 0.2965, 0.9269, 0.6016]], "relaxed_in": "r²SCAN+rVV10", "starting_structure": "a measured one from the Crystallography Open Database", "slab": {"atoms": 180, "thickness_A": 27.7, "surface_cell": {"a": 8.82, "b": 9.44, "gamma": 79.6}}}, "values": {"surface_energy_J_per_m2": 0.11, "ionisation_energy_eV": 5.81, "electron_affinity_eV": 3.14, "ionisation_energy_hse06_eV": 6.17, "electron_affinity_hse06_eV": 2.81, "gap_at_face_eV": 2.67, "tensile_surface_stress_averaged_over_directions_N_per_m": 0.1, "outer_atoms_move_out_from_slab_middle_A": {"Br": -0.03}}, "ground_state": {"method": "r²SCAN+rVV10", "program": "dft", "energy_above_hull_meV_per_atom": 186, "magnetic_order": "none"}, "notes_on_the_results": {"notes": ["Relaxing moves H atoms by up to 1.0 Å, so the values are of a face that has rearranged, and may no longer end as it was cut.", "Another cut of this face gives 0.13 J/m²."]}, "run_times": {"this_property": ["The learned potential PET-OMat, first guess at the structure, which DFT may not use (60 atoms): 27 s on 4 vCPUs (Intel Xeon).", "The learned potential PET-OMat, screening and relaxations of candidate slabs, 6 runs: from 10 s (at most 128 atoms) to 14 min (at most 200 atoms, 5 faces) on 16 vCPUs, summing to 44 min.", "r²SCAN+rVV10 relaxation in a fixed cell, 9 runs (4 k-points, cell with vacuum): from 41 s (120 atoms, 10 steps) to 7.1 min (300 atoms, 16 steps) on 16 vCPUs, summing to 31 min.", "r²SCAN+rVV10 single point, 15 runs: from 8 s (60 atoms, 20 k-points) to 4.1 min (300 atoms, 4 k-points, cell with vacuum) on 16 vCPUs, summing to 15 min.", "r²SCAN+rVV10 single point with band energies, 5 runs: from 7 s (60 atoms, 12 k-points, bands at 1 k-point) to 6.2 min (300 atoms, 4 k-points, bands at 14 k-points, cell with vacuum) on 16 vCPUs, summing to 14 min.", "HSE06 single point with band energies (60 atoms, 12 k-points, bands at 1 k-point): 36 s on 32 vCPUs (Intel Xeon).", "HSE06 single point, 3 runs (cell with vacuum): from 91 s (120 atoms, 4 k-points) to 11 min (180 atoms, 2 k-points) on 16 vCPUs, summing to 14 min.", "Together these used 32 vCPU-hours.", "These runs were for 5 cuts of its faces together."]}}